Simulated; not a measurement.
{"formula": "SnBr4", "space_group": "P2_1/c", "property": "Mössbauer parameters", "of": {"nucleus": "119Sn"}, "method": {"name": "r²SCAN+rVV10", "program": "dft", "known_error": "In our tests its isomer shifts missed 27 measured ones by 0.12 mm/s on average, and its splittings were typically a quarter off, and too large for tin(II)."}, "notes": ["The parameters are for atoms at rest. Velocities are for the γ ray of 23.87 keV. The splitting has the sign of eQVzz, for the excited level's tabulated quadrupole moment Q of −132 mb (Stone, IAEA, INDC(NDS)-0833, 2021).", "The isomer shift is against CaSnO₃ or SnO₂, from the density at the nucleus by a straight line that is fitted to the measured shifts of 27 sites. How well it ranks similar crystals hasn't been tested.", "Spin–orbit coupling is left out, which can move the gradients at and beside Sn. In our tests it moved some heavy elements' by next to nothing, and Bi's in Bi₂Se₃ by over half.", "Where the asymmetry is near 1, the signs and Vzz's axis say little.", "The remaining notes are on the crystal's structure and ground state.", "In a crystal of molecules, the gap in r²SCAN+rVV10 was typically 35 to 45% narrower than by G₀W₀ in our tests.", "With spin–orbit coupling a gap in r²SCAN+rVV10 is usually too narrow, so it needn't be nearer the real one than the gap without."], "values": {"sites": {"Sn": {"isomer_shift_mm_per_s": 1.23, "quadrupole_splitting_mm_per_s": 0.06, "Vzz_1e21_V_per_m2": -0.61, "asymmetry": 0.85, "Vzz_axis": "at 32° to its shortest bond (to Br)"}}}, "structure": {"cell": {"a": 10.202, "b": 6.887, "c": 10.314, "beta": 101.89}, "sites": [["Sn", "4e", 0.2528, 0.08, 0.1292], ["Br", "4e", 0.0632, 0.5879, 0.6932], ["Br", "4e", 0.187, 0.0842, 0.5676], ["Br", "4e", 0.3126, 0.5907, 0.4409], ["Br", "4e", 0.4445, 0.0767, 0.3178]], "relaxed_in": "r²SCAN+rVV10", "starting_structure": "a measured one from the Crystallography Open Database"}, "ground_state": {"method": "r²SCAN+rVV10", "program": "dft", "energy_above_hull_meV_per_atom": 0, "magnetic_order": "none"}, "notes_on_the_results": {"notes": ["By Löwdin's projections, Sn's valence shell holds 1.16 s and 1.85 p electrons, of which the p orbital along the axis of Vzz holds 0.62 electrons, and the two across it 0.62 each on average. These counts move charge from anions to cations, so they compare only between sites with like neighbours, and to about 0.03 electron. In our tests an imbalance of under 0.2 electron followed the gradient poorly. In a few test crystals an s electron was worth about +3.6 mm/s of shift, and a p electron −0.4.", "The remaining notes are on the crystal's structure and ground state.", "Its volume ends 9% smaller than in the measured structure from which it began. The calculation leaves out thermal and zero-point expansion."]}, "run_times": {"this_property": ["r²SCAN+rVV10 single point with electric field gradients (20 atoms, 54 k-points): 16 s on 16 vCPUs (AMD EPYC).", "r²SCAN+rVV10 single point (20 atoms, 54 k-points): 20 s on 16 vCPUs (AMD EPYC).", "Together these used 9.6 vCPU-minutes."]}}